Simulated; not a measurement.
{"formula": "Cu3MnTe2S2", "space_group": "Cmm2", "property": "electric field gradients and quadrupole couplings", "method": {"name": "r²SCAN", "program": "dft", "known_error": "In our tests on 74 crystals, none a known magnet or with a U, 83 quadrupole couplings lay typically 10% from the measured ones, but small ones can be far off, and in four salts with nearly degenerate d orbitals Fe's Mössbauer splittings were mostly 1.6 to 3 times too large."}, "notes": ["The gradients are for atoms at rest. Vzz is the tensor's principal value of largest size. A coupling is the size of eQVzz/h, for the isotope's tabulated quadrupole moment Q (Stone, IAEA, INDC(NDS)-0833, 2021). A site's number counts its element's sites in the structure's order.", "Spin–orbit coupling is left out, which can move the gradients at and beside Te. In our tests it moved some heavy elements' by next to nothing, and Bi's in Bi₂Se₃ by over half.", "The gradients are those of the magnetic state, whose order, uneven filling of the orbitals or slight distortion can give a site a gradient or an asymmetry that the structure's symmetry forbids. Where it makes a site's atoms differ, the largest is given. An NQR line leaves out the hyperfine field of that order, which would split it.", "The remaining notes are on the crystal's structure and ground state.", "Without a U, r²SCAN can turn an insulating sulfide or selenide with moments into a metal, as r²SCAN did GaV₄S₈ in our tests, though most such metals had no gap in HSE06 either.", "r²SCAN can give a metal moments that are too large, or that the real one lacks, and can choose the wrong order."], "caution": "Some of these results are doubtful; see the notes after them.", "structure": {"cell": {"a": 7.793, "b": 8.172, "c": 5.597}, "sites": [["Cu", "2a", 0, 0, 0], ["Cu", "4c", 0.25, 0.25, 0.4546], ["Mn", "2a", 0, 0, 0.4834], ["Te", "4d", 0.2728, 0, 0.7405], ["S", "4e", 0, 0.2211, 0.2511]], "relaxed_in": "r²SCAN", "starting_structure": "a calculated one, made by putting other elements into a structure from the Materials Project or the Crystallography Open Database and relaxing it with the learned potential PET-OMat"}, "values": {"sites": {"Cu1": {"Vzz_1e21_V_per_m2": 1.61, "asymmetry": 0.9, "Vzz_axis": "along a", "isotope": "63Cu", "quadrupole_coupling_size_MHz": 8.55, "highest_NQR_line_MHz": 4.82}, "Cu2": {"Vzz_1e21_V_per_m2": -2.64, "asymmetry": 0.58, "Vzz_axis": "at 32° to its shortest bond (to S)", "isotope": "63Cu", "quadrupole_coupling_size_MHz": 14.0, "highest_NQR_line_MHz": 7.4}, "Mn": {"Vzz_1e21_V_per_m2": 0.5, "asymmetry": 0.27, "isotope": "55Mn", "quadrupole_coupling_size_MHz": 4.0, "highest_NQR_line_MHz": 1.18}, "Te": {"Vzz_1e21_V_per_m2": 5.45, "asymmetry": 0.53}, "S": {"Vzz_1e21_V_per_m2": 1.46, "asymmetry": 0.82, "isotope": "33S", "quadrupole_coupling_size_MHz": 2.46, "highest_NQR_line_MHz": 1.36}}}, "ground_state": {"method": "r²SCAN", "program": "dft", "energy_above_hull_meV_per_atom": 76, "magnetic_order": "ferromagnetic"}, "notes_on_the_results": {"notes": ["By Löwdin's projections, Cu1's d orbitals hold 9.71 electrons, and dxy + dx²−y² − (dxz + dyz)/2 − dz² is −0.02, with z along the axis of Vzz; Cu2's d orbitals hold 9.70 electrons, and dxy + dx²−y² − (dxz + dyz)/2 − dz² is +0.03, with z along the axis of Vzz. These counts move charge from anions to cations, so they compare only between sites with like neighbours, and to about 0.03 electron. A positive imbalance makes Vzz more positive, but uneven p orbitals, which aren't counted, often outweigh it.", "At Mn, Te and S, a coarser mesh of k-points may change the gradient by up to a quarter, or by 0.04 × 10²¹ V/m² where it is small.", "Where the asymmetry is near 1, Vzz's sign and axis say little."]}, "run_times": {"this_property": ["r²SCAN single point with electric field gradients, 2 runs (8 atoms, spin-polarised): 2.4 min (1,024 k-points) and 4.1 min (2,304 k-points) on 16 vCPUs (Intel Xeon).", "r²SCAN single point (8 atoms, 576 k-points, spin-polarised): 36 s on 16 vCPUs (AMD EPYC).", "Together these used 1.9 vCPU-hours."]}}